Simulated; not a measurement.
{"formula": "YPt2Ge3", "space_group": "C2/m", "property": "plasma frequency and Fermi velocity", "method": {"name": "r²SCAN", "program": "The DFT code and BoltzTraP2 26.3.1", "known_error": "In our tests on 28 metals, its plasma frequencies missed the measured ones by 13% in the median and were mostly too high, most of all in the magnets Fe and FeSn, at 1.7 and 2.6 times the measured."}, "notes": ["BoltzTraP2 interpolated the bands from 796 irreducible k-points. The sums over the Fermi surface are at 300 K, without spin–orbit coupling. The plasma frequency is Drude's, unscreened. All electrons are taken to have one mean free path λ, which isn't calculated. Correlations that make electrons heavier are left out."], "structure": {"cell": {"a": 15.816, "b": 4.124, "c": 7.443, "beta": 115.43}, "sites": [["Y", "4i", 0.1245, 0, 0.1513], ["Pt", "4i", 0.2113, 0, 0.6936], ["Pt", "4i", 0.4899, 0, 0.1774], ["Ge", "4i", 0.0442, 0, 0.677], ["Ge", "4i", 0.3172, 0, 0.1088], ["Ge", "4i", 0.3393, 0, 0.5405]], "relaxed_in": "r²SCAN", "starting_structure": "a calculated one from the Alexandria database"}, "values": {"plasma_frequency_eV": 3.45, "rms_fermi_velocity_1e5_m_per_s": 5.82, "resistivity_times_mean_free_path_1e-16_ohm_m2": 25.9, "lowest_plasma_frequency_eV": 2.26, "highest_plasma_frequency_eV": 4.65, "resistivity_times_mean_free_path_along_best_axis_1e-16_ohm_m2": 14.9, "resistivity_times_mean_free_path_along_worst_axis_1e-16_ohm_m2": 51.8}, "ground_state": {"method": "r²SCAN", "program": "dft", "energy_above_hull_meV_per_atom": 79, "magnetic_order": "none"}, "notes_on_the_results": {"notes": ["The plasma frequency is 4.65 eV along b, 2.98 along a and 2.26 normal to the ab plane, with a root mean square of 3.45. On their own k-mesh, these sums have 0.24 states per eV and atom at the Fermi level.", "The resistivity times λ is 14.9 × 10⁻¹⁶ Ω m² along b, 34.1 at 3° from a and 51.8 at 3° from the normal to the ab plane, with a harmonic mean of 25.9."]}, "run_times": {"this_property": ["r²SCAN single point with band energies, 5 runs (12 atoms, 240 k-points): from 9 s (bands at 112 k-points) to 41 s (bands at 320 k-points) on 16 vCPUs, summing to 1.9 min.", "BoltzTraP2, band interpolation and Boltzmann transport, 3 runs (12 atoms, 6 bands): from 3 s (282 irreducible k-points) to 6 s (796 irreducible k-points) on 4 vCPUs (AMD EPYC), summing to 14 s.", "Together these used 31 vCPU-minutes."]}}